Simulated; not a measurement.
{"film": "amorphous In–Ga–Zn oxide (In:Ga:Zn = 4:1:1)", "defect": "an oxygen vacancy", "series": "Oxygen vacancies in amorphous In–Ga–Zn oxide (In:Ga:Zn = 4:1:1), from site to site", "method": "Plane-wave PAW DFT in our DFT code, at the one k-point (¼, ¼, ¼) and at the film's own fixed lattice. r²SCAN found the structures, with the middle of a smooth cutoff at 330 eV in the searches and then at 540 eV. HSE06, DD-PBE0 and HISS are single points at those structures, at 510 eV. DD-PBE0 has 1/ε∞ = 0.257 of exact exchange, by the film's calculated ε∞, and HISS is a double range-separated hybrid. An even number of electrons was relaxed without spin, and then tested for a lower magnetic state in r²SCAN, but in the hybrids only at saddles with a narrow gap. \"HSE06, relaxed\" is no single point, but has each structure converged again in HSE06. At each charge DFT relaxed starting structures about the site, and for a full shell that stayed there a learned potential proposed more. The lowest form at the site was taken, which needn't be the lowest in the cell. Where hops were searched, it then settled, step by step, into any lower minimum that it reaches with its electrons kept, either over less than 0.2 eV or, if that minimum is no hop away, by a way no higher than its lowest hop. Values are for the settled form unless they say otherwise. A vacancy lies at that O site of the perfect film which is left over when all O are matched to those by the least movement, so it can move while trapped electrons stay on some of the same metals. An ionised one often settles at another site, and its main level then includes that move. Annealing, which wasn't done, would let an ionised one find lower sites and the glass close up further about it, and so raise its levels. A formation energy has the Fermi level at the conduction edge, counts O from ½O₂ and H from ½H₂ at rest, and has Kumagai and Oba's correction for a charge's images. A level (q/q′) is the Fermi level at which those charges tie. Levels are counted from the same method's conduction edge in the perfect cell, with its atoms at rest, so a negative one is in the gap and a positive one in the band. That edge is at Γ, from a 2×2×2 mesh. Electrons that spread over more than a quarter of the atoms are the band's, and give no value. Atoms' shares and charges, lengths and harmonic wavenumbers are r²SCAN's. A free energy adds the ideal gas and three modes for each atom that comes or goes, and no other change in the film's vibrations or edges. To see whether the glass itself had relaxed, each full shell's form was undone, with any missing O put back in the best of up to 25 holes. A form one hop away wasn't, and may include such a gain. It's the end of one of the lowest few hops, and others may end lower. In, Ga and Zn count as bonded to O within 2.65, 2.35 and 2.5 Å, and to H within 2.45, 2.2 and 2.25. A bond to O is broken or made if it passes that by 0.15 Å on both sides. Coordinates are in Å from the O, the vacant site, the H or the middle of two H.", "film's_making": "The film is modelled by 7 cubic, periodic and stoichiometric cells of 174 atoms, with no surface and no hydrogen of their own. A learned potential cooled each from a melt, at 10 K/ps from 1,900 to 700 K, at no pressure. 1 more of this film's cells was dropped for beginning to crystallise. r²SCAN relaxed the cells to zero pressure, though a cube keeps a shear stress of about 1 GPa, and aged them: it put a vacancy (neutral, and +2) or a proton at each O, or a hydride beside each metal atom, relaxed, undid that and relaxed again, and kept any form that was over 0.04 eV lower with no O–O or metal–metal bond. A wider search can still find lower ones. A sputtered or ALD film isn't made so, and its structure may differ.", "known_errors": "At 34 sites r²SCAN's search was repeated with twice the effort and another seed. Of their 60 forms, 49 kept their energy within 0.05 eV. Seven came out lower, by up to 0.4 eV (about 30% of r²SCAN's gap), and four higher, by up to 0.75. Forms in five compositions were relaxed again in cells eight times as large, in r²SCAN at the lower cutoff and with no new search. Some bare vacancies then gave their electrons to the band, and fell by 0.4 to 1.5 eV (30% of r²SCAN's gap or more), so the small cell can hold forms that a film wouldn't. They were all three neutral ones whose filled level lay within 0.3 eV of the conduction edge, three of 13 from there to 0.7, and seven of nine at +1 within 0.6, but none of 13 deeper forms. With electrons kept at the defect, 39 levels moved by 0.05 eV (root mean square; 4% of that gap), and 81 formation energies by 0.06, but 20 others, in which more than five atoms move over 0.5 Å, by 0.18 (15%). At the same structures, 16 r²SCAN levels differed in VASP by 0.04 eV, and 40 formation energies by 0.07 (root mean squares; 3 and 5% of the gap). From each method's conduction edge, 29 levels lay on average 0.57 eV higher in r²SCAN than in the RPA with G₀W₀'s edge, and 0.40 higher in HSE06 (19 and 14% of G₀W₀'s gap). DD-PBE0's and HISS's differed from the RPA's by 2 and 5% of it (root mean squares), though their gaps are 17% wider. Where the ionised vacancy barely stays at its site, how far it settles depends on the search. ", "lab_check": "We found no measured thermodynamic level or formation energy of this defect in an amorphous film, so those and their trends with composition are unchecked. In crystalline ZnO, each method makes the vacancy deep, with no stable +1 charge, as is observed. Its filled level's depth there was 32% (1.0 eV) less than its absorption peak's energy in HSE06, which misses our bar of 0.8 eV, and 9 to 11% less in DD-PBE0 and HISS. With no bar set, 53 neutral vacancies' filled levels in amorphous InGaZnO₄ were compared with the mean optical depths of states in two sorts of transistor, which were put down to vacancies only by comparison with DFT. On average HSE06's were 17 and 31% too shallow, DD-PBE0's 36 and 13% too deep, and HISS's within 15%. HSE06's gap of amorphous InGaZnO₄ is 21% under measured ones, and DD-PBE0's and HISS's are 8 to 9% over.", "cell": {"atoms": "In48 Ga12 Zn12 O102", "side_Å": 13.16, "film's_density_g/cm³": 6.37}, "site": "cell 1, site 126 (InGaZn2), an O that was chosen at random, apart from its cell's others", "that_O_in_the_perfect_film": {"its_metals_(and_how_many_O_each_has)": "Ga at 1.84 Å (4 O), Zn at 1.99 Å (4 O), In at 2.19 Å (6 O), Zn at 2.31 Å (5 O)", "Bader_charge_e": -1.3, "electron's_potential_energy_over_the_mean_at_O_eV": -0.27, "atoms_within_3.5_Å_xyz": "O 0.00 0.00 0.00; Ga -1.57 0.73 0.65; Zn 0.87 1.24 -1.29; In 1.29 -1.62 0.70; Zn -1.43 -0.54 -1.74; O -0.81 1.24 -2.32; O -2.84 -0.30 -0.27; O 1.89 -1.97 -1.31; O -1.72 0.67 2.43; O 2.89 -0.33 1.15; O -1.97 2.46 0.24; O 2.00 2.37 0.64; O -0.96 -2.41 -1.83; Zn -0.72 -0.74 3.24; O 2.62 1.07 -2.00; O 0.19 -3.34 1.02"}, "cell's_gap_eV": {"r²SCAN": 1.07, "HSE06": 2.11, "DD-PBE0": 2.86, "HISS": 2.98, "HSE06, relaxed": 2.19}, "calculated_static_permittivity_in_the_correction": 14.0, "charges": [{"charge": "+2", "starting_structures": "28, of which 6 went to another place or bonding", "film's_change": {"furthest_move": "Ga by 1.24 Å", "move_over_0.5_Å": "1 Ga, 2 Zn, 5 O and 3 In", "bonds_broken": "3 In–O", "bonds_made": "7 In–O, 1 Ga–O and 3 Zn–O"}, "atoms_within_3.5_Å_xyz": "In 1.44 -1.64 0.84; Zn 1.11 0.48 -2.12; Zn -1.65 -0.49 -1.79; O 1.69 -1.38 -1.29; O -0.70 1.04 -2.44; O -1.71 0.56 2.20; O -2.98 -0.41 -0.34; Ga -2.76 1.04 0.78; O -1.00 -2.37 -1.76; O 2.91 -0.25 1.20; Zn -0.65 -0.73 3.05; O 2.06 2.41 0.71; O 0.04 -3.04 1.16; O -2.07 2.56 0.09", "formation_energy_eV": {"r²SCAN": 3.22, "HSE06": 3.44, "DD-PBE0": 4.12, "HISS": 4.57, "HSE06, relaxed": 3.55}, "of_which_the_images'_correction_in_r²SCAN_eV": 0.26, "a_lower_form_one_hop_away": {"hop": "the vacancy moves", "barrier_in_r²SCAN_eV": 0.89, "formation_energy_eV": {"r²SCAN": 2.19, "HSE06": 2.38, "DD-PBE0": 3.06, "HISS": 3.5, "HSE06, relaxed": 2.46}}}, {"charge": "+1", "starting_structures": "5, of which 1 gave electrons to the conduction band", "trapped_electrons": {"of_the_highest_filled_level": "Ga with 3 O has 27% (and gains 0.49 e), In with 5 O has 9% (and gains 0.17 e)", "closest_of_those_metals": "Ga–In at 3.72 Å, against 3.70 in the perfect film"}, "film's_change": {"furthest_move": "O by 1.03 Å", "move_over_0.5_Å": "1 O and 2 Zn", "bonds_broken": "2 Zn–O", "bonds_made": "1 In–O and 2 Zn–O"}, "trapped_electrons'_Kohn–Sham_level_eV": {"r²SCAN": -0.49, "HSE06": -0.97, "DD-PBE0": -1.67, "HISS": -1.52, "HSE06, relaxed": -0.98}, "formation_energy_eV": {"r²SCAN": 4.01, "HSE06": 4.12, "DD-PBE0": 4.48, "HISS": 4.98, "HSE06, relaxed": 4.18}, "of_which_the_images'_correction_in_r²SCAN_eV": 0.1}, {"charge": "0", "starting_structures": "35", "trapped_electrons": {"of_the_highest_filled_level": "Ga with 3 O has 17% (and gains 0.67 e), In with 4 O has 12% (and gains 0.54 e)", "closest_of_those_metals": "Ga–In at 2.80 Å, against 3.70 in the perfect film"}, "film's_change": {"furthest_move": "Zn by 1.17 Å", "move_over_0.5_Å": "1 Zn, 1 In and 1 O", "bonds_broken": "1 In–O", "bonds_made": "2 Zn–O"}, "atoms_within_3.5_Å_xyz": "Ga -1.30 0.57 0.67; In 0.90 -1.17 0.78; Zn 1.13 0.38 -2.04; Zn -1.69 -0.50 -1.82; O -0.67 1.08 -2.28; O 1.70 -1.45 -1.36; O -2.81 -0.25 -0.19; O -1.82 2.32 0.23; O 2.83 -0.41 1.11; O -1.72 0.72 2.45; O -1.02 -2.34 -1.85; O 2.12 2.38 0.74; O 0.28 -3.14 0.95; Zn -0.73 -0.67 3.31", "trapped_electrons'_Kohn–Sham_level_eV": {"r²SCAN": -0.88, "HSE06": -1.54, "DD-PBE0": -2.25, "HISS": -2.15, "HSE06, relaxed": -1.57}, "formation_energy_eV": {"r²SCAN": 3.9, "HSE06": 3.66, "DD-PBE0": 3.68, "HISS": 3.99, "HSE06, relaxed": 3.64}, "a_lower_form_one_hop_away": {"hop": "the vacancy moves", "barrier_in_r²SCAN_eV": 2.24, "formation_energy_eV": {"r²SCAN": 3.59, "HSE06": 3.61, "DD-PBE0": 3.64, "HISS": 4.27, "HSE06, relaxed": 3.57}}}], "level_(+2/0)_from_the_conduction_edge_eV": {"r²SCAN": 0.34, "HSE06": 0.11, "DD-PBE0": -0.22, "HISS": -0.29, "HSE06, relaxed": 0.04}, "that_level_with_the_lower_forms_one_hop_away_eV": {"r²SCAN": 0.7, "HSE06": 0.62, "DD-PBE0": 0.29, "HISS": 0.39, "HSE06, relaxed": 0.56}, "stable_charge_at_the_conduction_edge,_before_any_hop": {"r²SCAN": "+2", "HSE06": "+2", "DD-PBE0": "0", "HISS": "0", "HSE06, relaxed": "+2"}, "those_methods_agree_on_it": false, "levels_with_every_charge_at_the_chosen_site_eV": {"(+2/+1)": {"r²SCAN": 0.79, "HSE06": 0.69, "DD-PBE0": 0.37, "HISS": 0.41, "HSE06, relaxed": 0.62}, "(+1/0)": {"r²SCAN": -0.11, "HSE06": -0.46, "DD-PBE0": -0.8, "HISS": -0.99, "HSE06, relaxed": -0.53}}, "correlation_energy_U_there,_the_second_electron's_level_less_the_first's_eV": {"r²SCAN": -0.9, "HSE06": -1.15, "DD-PBE0": -1.17, "HISS": -1.4, "HSE06, relaxed": -1.16}, "notes": ["At charge +2, the film doesn't go back once the defect is undone, but in r²SCAN stays 1.39 eV over where it began.", "At charge +1, in r²SCAN, the highest filled level lies over the conduction edge or within 0.6 eV of it, so in a larger cell the band may take its electrons.", "In DD-PBE0 and HISS, the other charge is the stable one after that hop."], "note_on_the_runs": "A run of rough relaxations has up to four, with the time of all and the steps of the longest.", "run_times": ["rough r²SCAN relaxations of a search, in our DFT code, 34 runs (173 to 174 atoms): 38 to 648 s each on 8 vCPUs (AMD EPYC, Intel Xeon).", "relaxations with a learned potential, and not DFT, 2 runs (173 atoms): 6 to 7 s each on one shared H100.", "r²SCAN relaxation and single point, in our DFT code, 5 runs (173 to 174 atoms): 230 to 1,324 s each on 8 vCPUs (AMD EPYC, Intel Xeon).", "single points in HSE06, DD-PBE0, HISS, with the search for lower states, in our DFT code, 3 runs (173 to 174 atoms): 42 to 53 s each on one H200.", "HSE06 relaxation and single point, in our DFT code, 3 runs (173 to 174 atoms): 26 to 30 s each on one H200.", "rough r²SCAN relaxations of a search, in our DFT code, 3 runs (173 atoms): 350 to 537 s each on 4 vCPUs (AMD EPYC, Intel Xeon).", "single points in HSE06, DD-PBE0, HISS, with the search for lower states, in our DFT code (173 atoms): 185 s on one H100.", "HSE06 relaxation and single point, in our DFT code (173 atoms): 75 s on one H100.", "the molecule O₂ in each method, in our DFT code (2 atoms): 58 s on one H200.", "r²SCAN force constants by finite differences, in our DFT code (174 atoms): 461 s on 8 vCPUs (Intel Xeon).", "r²SCAN relaxation and single point, in our DFT code (174 atoms): 14 s on one H200.", "single points in r²SCAN, HSE06, DD-PBE0, HISS, with the search for lower states, in our DFT code (174 atoms): 149 s on one H200.", "single points in HSE06, with the search for lower states, in our DFT code (174 atoms): 40 s on one H200."]}